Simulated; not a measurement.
{"property": "core-level binding energies and their shifts (XPS)", "surface": "bare W(110)", "species": "What this step leaves on the surface.", "step": "Further dissociation, on bare W(110): first WCl₅ dissociates at its bond to Cl; and in this step the fragment gives Cl to the face", "equation": "WCl₄* → WCl₃* + Cl*", "notation": "A star marks what is bound to the surface.", "molecules": ["WCl₅, tungsten pentachloride"], "structure_from": "r²SCAN+rVV10 in our DFT code relaxed it, after a search with a learned potential. In that functional the step's energy is +0.07 eV, where a negative one is downhill. That doesn't show that the step occurs, and the product may have lower forms.", "series": ["Core levels after a step on several surfaces: first WCl₅ dissociates at its bond to Cl; and in this step the fragment gives Cl to the face, changing the surface", "Core levels after a step on bare W(110): first MCl₅ dissociates at its bond to Cl; and in this step the fragment gives Cl to the face, changing the central atom M", "Core levels after a step on bare W(110): WCl₅ loses one Cl after another, the first as it arrives from the gas, changing the number of ligands already lost"], "slab": "The slab was cut from the bulk crystal, with 4 atomic layers. The lowest 2 are held at the bulk's places. Here its cell has 65 W and 5 Cl in all, on 1.13 nm², which makes 0.88 of the added species per nm².", "definition": "A binding energy is the energy that takes one electron out of that atom's core shell, with the other electrons relaxed and the nuclei held, as in the main line of an X-ray photoelectron spectrum (XPS). It counts from the Fermi level. For a shift from a gas, the clean face's work function is added. A shift is this line less the other, so that a positive one is a higher binding energy. Its initial-state part is the change in the depth of the shell's Kohn–Sham level without a hole, and its final-state part is the rest, which is negative where the hole is better screened. Satellites, multiplets and vibrations are left out.", "method": "Plane-wave PAW DFT in VASP 6.6.1, in r²SCAN, RPBE and PBEsol, all on that one structure, with a cutoff of 450 eV, real-space projectors, Gaussian smearing of 0.15 eV, a Γ-centred 3×3 mesh, and the Coulomb kernel cut off across the vacuum. The PAW files are W_sv_GW and Cl_GW. Each energy is the difference of two self-consistent total energies, with and without the hole (ΔSCF). The hole is spherical and has no spin, and the rest of the core is frozen. The runs have no spin. The electron goes to the Fermi level. Our own classical correction, for a charge and its mirror image with the calculated dipole, takes out the repulsion of the hole's periodic images. Charges are Bader's, from critic2, and count the hole's own. They're only a rough guide to a shift, since a hole makes its atom's basin swell, and the border between two atoms of one element moves easily. So a species' gain of Bader electrons overstates what the hole draws from the slab, most of all where its atom is bonded to the surface. A bond here is a distance within about 0.4 Å of the sum of two covalent radii.", "scale": "The calculation gives only differences, so each functional is made to match one measured line of each element, which no shift depends on: W 4f7/2 at 31.4 eV from the Fermi level in tungsten (as given by the X-Ray Data Booklet); Cl 2p3/2 at 207.39 eV in HCl gas (as given by Beach, 1985).", "known_errors": "Our lab check was on faces of metals, clean and with atoms or small molecules. r²SCAN missed 19 measured shifts of the substrate's own top atoms by 0.07 eV on average, or 20% of their mean size (RPBE by 0.06 eV and PBEsol by 0.06 eV), and by 0.1 at most, and had the right sign in 15 of the 15 of 0.2 eV or more. It missed 34 binding energies by 0.20 eV on average, or 0.05% (RPBE by 0.26 eV and PBEsol by 0.27 eV), and by 0.7 at most. In a change of those from one species or surface to another it missed by 0.29 eV, or 23% of the changes' mean size. That met our own marks. It had no case like this one, with such a species on this sort of substrate, so these values' errors may be larger. A transition metal's own line in a compound is less sure: r²SCAN missed 6 measured shifts of Ti, Cr, Fe and Co between gases by 0.45 eV on average, or 18% (HSE06 by 0.30 eV). On the molecules by which we chose the PAW files, r²SCAN's shifts differed on average from those of all-electron PySCF, whose whole core relaxes, by 0.07 eV for W (1%; 4 molecules; 0.03 eV in the final-state part alone) and 0.09 eV for Cl (3%; 7 molecules; 0.03 eV in the final-state part alone). In tests on Al, Cu or Ru, a line moved by 0.02 eV on average and 0.07 at most with the holes twice as far apart, at the same coverage (6 holes, in PBEsol); by 0.01 eV on average and 0.02 at most with a finer k-mesh (6 holes, in PBEsol); by 0.04 eV on average and 0.14 at most with a cutoff of 600 eV and exact projectors (6 holes, in r²SCAN). At the top of a tall species the holes' distance moved one by 0.11 eV. No thicker slab of a metal was tested. No shift of a surface species from a free molecule was checked against measurements, and such a one also has the error of the face's vacuum level. The lines are for this coverage, and include the field of the species in the other cells. In three PBEsol tests outside metals, a quarter of the coverage moved a line by 0.14 to 0.37 eV, or 14 to 27% of the species' change to the vacuum level. A line also depends on its structure: bonds 0.02 Å shorter moved one molecule's Hf 4f by 0.22 eV.", "doubts_on_the_structure": ["Each line's atom is described by its bonds in the structure that was used."], "substrate": {"about": "Its own lines are of a hole in a supercell of 64 atoms of the bulk crystal, at the slab's calculated lattice. The scales' crystals have lattices of their own, so even a pure metal's line can differ a little from the one that sets its scale.", "binding_energy_eV": {"W 4f7/2": {"r²SCAN": 31.39, "RPBE": 31.39, "PBEsol": 31.39}}, "clean_face's_work_function_eV": {"r²SCAN": 4.92, "RPBE": 4.68, "PBEsol": 4.92}, "work_function_with_the_species_in_r²SCAN_eV": 4.42}, "lines": [{"line": "W 4f7/2", "atom": "W1", "which_is": "W in Cl3W, bonded to 3 Cl, and to 4 W of the surface", "atoms_like_it_with_itself": 1, "bond_lengths_ang": {"Cl": [2.37, 2.44, 2.55], "surface W": [2.52, 2.56, 2.66, 3.31]}, "height_over_the_clean_face's_outermost_heavy_atom_ang": 2.0, "binding_energy_eV": {"r²SCAN": 31.33, "RPBE": 31.32, "PBEsol": 31.33}, "shifts": [{"from": "the substrate's own line", "eV": {"r²SCAN": -0.06, "RPBE": -0.07, "PBEsol": -0.06}, "initial-state_part_in_r²SCAN_eV": 0.24, "final-state_part_in_r²SCAN_eV": -0.3}, {"from": "free WF6's W bonded to 6 F", "eV": {"r²SCAN": -9.63, "RPBE": -9.18, "PBEsol": -8.93}, "initial-state_part_in_r²SCAN_eV": -5.22, "final-state_part_in_r²SCAN_eV": -4.41}], "in_r²SCAN": {"bader_charge_without_and_with_the_hole_e": [0.69, 0.28], "species'_gain_of_bader_electrons_with_the_hole": 1.3, "correction_for_the_hole's_images_already_included_eV": 0.0}}, {"line": "Cl 2p3/2", "atom": "Cl2", "which_is": "Cl, bonded to 3 W of the surface", "atoms_like_it_with_itself": 2, "bond_lengths_ang": {"surface W": [2.47, 2.58, 2.59]}, "height_over_the_clean_face's_outermost_heavy_atom_ang": 1.9, "binding_energy_eV": {"r²SCAN": 199.59, "RPBE": 199.62, "PBEsol": 199.66}, "shifts": [{"from": "free HCl's Cl bonded to H", "eV": {"r²SCAN": -2.89, "RPBE": -3.09, "PBEsol": -2.81}, "initial-state_part_in_r²SCAN_eV": 1.5, "final-state_part_in_r²SCAN_eV": -4.39}], "in_r²SCAN": {"bader_charge_without_and_with_the_hole_e": [-0.62, -0.11], "species'_gain_of_bader_electrons_with_the_hole": 0.57, "correction_for_the_hole's_images_already_included_eV": 0.0}}, {"line": "Cl 2p3/2", "atom": "Cl3", "which_is": "Cl in Cl3W, bonded to W, and to 2 W of the surface", "atoms_like_it_with_itself": 1, "bond_lengths_ang": {"W": [2.55], "surface W": [2.56, 2.65]}, "height_over_the_clean_face's_outermost_heavy_atom_ang": 2.2, "binding_energy_eV": {"r²SCAN": 199.49, "RPBE": 199.53, "PBEsol": 199.56}, "shifts": [{"from": "free HCl's Cl bonded to H", "eV": {"r²SCAN": -2.98, "RPBE": -3.18, "PBEsol": -2.91}, "initial-state_part_in_r²SCAN_eV": 1.43, "final-state_part_in_r²SCAN_eV": -4.41}], "in_r²SCAN": {"bader_charge_without_and_with_the_hole_e": [-0.63, -0.11], "species'_gain_of_bader_electrons_with_the_hole": 0.65, "correction_for_the_hole's_images_already_included_eV": 0.0}}, {"line": "Cl 2p3/2", "atom": "Cl4", "which_is": "Cl in Cl3W, bonded to W, and to W of the surface", "atoms_like_it_with_itself": 2, "bond_lengths_ang": {"W": [2.44], "surface W": [2.63]}, "height_over_the_clean_face's_outermost_heavy_atom_ang": 2.7, "binding_energy_eV": {"r²SCAN": 198.63, "RPBE": 198.68, "PBEsol": 198.73}, "shifts": [{"from": "free HCl's Cl bonded to H", "eV": {"r²SCAN": -3.85, "RPBE": -4.02, "PBEsol": -3.75}, "initial-state_part_in_r²SCAN_eV": 0.43, "final-state_part_in_r²SCAN_eV": -4.28}], "in_r²SCAN": {"bader_charge_without_and_with_the_hole_e": [-0.6, -0.06], "species'_gain_of_bader_electrons_with_the_hole": 0.74, "range_of_the_like_atoms'_initial-state_shifts_from_this_one_eV": [0.0, 0.33], "correction_for_the_hole's_images_already_included_eV": -0.01}}, {"line": "W 4f7/2", "atom": "W5", "which_is": "surface W bonded to 10 W, and to W and Cl of the species", "atoms_like_it_with_itself": 4, "bond_lengths_ang": {"W": "2.74 to 3.21", "species W": [2.56], "species Cl": [2.63]}, "height_over_the_clean_face's_outermost_heavy_atom_ang": 0.1, "binding_energy_eV": {"r²SCAN": 31.2, "RPBE": 31.21, "PBEsol": 31.22}, "shifts": [{"from": "the substrate's own line", "eV": {"r²SCAN": -0.2, "RPBE": -0.19, "PBEsol": -0.18}, "initial-state_part_in_r²SCAN_eV": -0.08, "final-state_part_in_r²SCAN_eV": -0.12}], "in_r²SCAN": {"bader_charge_without_and_with_the_hole_e": [0.28, -0.32], "range_of_the_like_atoms'_initial-state_shifts_from_this_one_eV": [-0.11, 0.16], "correction_for_the_hole's_images_already_included_eV": 0.0}}, {"line": "W 4f7/2", "atom": "W6", "which_is": "surface W bonded to 10 W, and to 2 Cl of the species", "atoms_like_it_with_itself": 1, "bond_lengths_ang": {"W": "2.73 to 3.16", "species Cl": [2.58, 2.61]}, "height_over_the_clean_face's_outermost_heavy_atom_ang": 0.1, "binding_energy_eV": {"r²SCAN": 31.4, "RPBE": 31.4, "PBEsol": 31.41}, "shifts": [{"from": "the substrate's own line", "eV": {"r²SCAN": 0.01, "RPBE": 0.01, "PBEsol": 0.02}, "initial-state_part_in_r²SCAN_eV": 0.23, "final-state_part_in_r²SCAN_eV": -0.22}], "in_r²SCAN": {"bader_charge_without_and_with_the_hole_e": [0.24, -0.29], "correction_for_the_hole's_images_already_included_eV": 0.0}}, {"line": "W 4f7/2", "atom": "W7", "which_is": "surface W bonded to 10 W, and to Cl of the species", "atoms_like_it_with_itself": 4, "bond_lengths_ang": {"W": "2.66 to 3.18", "species Cl": [2.59]}, "height_over_the_clean_face's_outermost_heavy_atom_ang": 0.0, "binding_energy_eV": {"r²SCAN": 31.21, "RPBE": 31.22, "PBEsol": 31.23}, "shifts": [{"from": "the substrate's own line", "eV": {"r²SCAN": -0.18, "RPBE": -0.17, "PBEsol": -0.16}, "initial-state_part_in_r²SCAN_eV": 0.0, "final-state_part_in_r²SCAN_eV": -0.18}], "in_r²SCAN": {"bader_charge_without_and_with_the_hole_e": [0.12, -0.43], "range_of_the_like_atoms'_initial-state_shifts_from_this_one_eV": [-0.01, 0.09], "correction_for_the_hole's_images_already_included_eV": 0.0}}], "agreement_of_the_functionals": {"shifts_whose_sign_they_agree_on": 6, "shifts_whose_sign_they_disagree_on": 0, "other_shifts_within_0.1_eV_of_zero_in_one_or_more": 2, "their_mean_span": "0.20 eV, or 8% of the shifts' mean size"}, "clean_face's_top_atoms'_binding_energies_in_r²SCAN_eV": ["W bonded to 10 W, 0.0 Å deep: 31.16", "W bonded to 14 W, 2.2 Å deep: 31.40"], "structure": {"about": "In Å, with z along the outward normal. The atoms with lines are numbered, and the rest of the species and the slab's nearest atoms follow.", "cell_ang": [[10.951, 0.0, 0.0], [-3.65, 10.325, 0.0], [0.0, 0.0, 20.0]], "atoms": ["W1 0.00 0.00 0.00", "Cl2 -4.55 -0.89 -0.05", "Cl3 1.06 2.31 0.20", "Cl4 -1.98 1.24 0.70", "W5 -1.55 0.82 -1.86", "W6 -6.11 -1.77 -1.91", "W7 -4.32 0.83 -1.98", "Cl -0.58 -2.19 0.70", "Cl -7.65 -2.71 -0.02", "W -3.33 -1.85 -1.99", "W -8.85 -1.68 -1.94", "W 1.30 0.84 -1.99", "W -7.89 -4.35 -1.96", "W 0.28 3.46 -1.95", "W -0.61 -1.79 -1.87", "W -5.16 -0.47 -4.14", "W -6.98 0.85 -2.02", "W -5.16 3.37 -1.99", "W -3.33 2.10 -4.15", "W -7.01 -3.05 -4.15", "W -2.45 3.41 -1.99", "W -2.42 -0.49 -4.12", "W -0.59 2.11 -4.13", "W -5.13 -4.38 -2.01", "W -6.06 2.11 -4.17", "W -7.90 -0.48 -4.15", "W -4.27 -3.05 -4.14", "W -7.86 3.40 -2.03", "W 0.29 -0.47 -4.15", "W -3.35 5.95 -2.01"]}, "run_times": ["the ground state of a slab in VASP, in PBEsol and then RPBE and then r²SCAN (70 atoms): 6,097 s on 16 vCPUs (AMD EPYC).", "a core hole of a slab in VASP, in PBEsol and then RPBE and then r²SCAN, 7 runs (70 atoms): 6,215 to 13,779 s each on 16 vCPUs (AMD EPYC, Intel Xeon)."]}